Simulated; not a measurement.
{"formula": "BaSrMgRh", "space_group": "R3m", "property": "relaxed structure and formation energy", "method": {"name": "r²SCAN+rVV10", "program": "dft", "known_error": "On layered crystals in our tests, it missed measured formation enthalpies by 0.08 eV per atom and volumes by 1.9% on average. Its competing phases and elements may have used any of our builds. Put on one zero, their energies agreed within 0.13 meV per atom in nine of ten, but about one magnetic run in fifty ended in another state."}, "notes": ["A learned potential took the relaxation's first steps, and DFT finished it. No distortion of lower symmetry was looked for, except any that an order of spins or orbitals brings, so the crystal may be unstable against one.", "The hull is built from a list of measured and predicted phases of these elements, in the same method. Most of those were relaxed by a learned potential and then loosely by DFT, which in a few left the potential's cell as it was.", "In our tests the cohesive energies of 22 transition metals missed by 0.4 eV per atom on average, and a compound carries its elements' errors in proportion.", "The states at the Fermi level are averaged over about 0.1 eV.", "Our list of phases has no other structure of this formula, so none was compared."], "caution": "Some of these results are doubtful; see the notes after them.", "values": {"formation_energy_eV_per_atom": -0.171, "energy_above_hull_meV_per_atom": 83, "cohesive_energy_eV_per_atom": 3.12, "band_gap_eV": 0.0, "states_at_fermi_level_per_eV_per_atom": 0.66, "unenhanced_sommerfeld_coefficient_mJ_per_K2_per_mol_of_atoms": 1.55, "density_g_per_cm3": 4.03, "volume_Å3_per_atom": 36.32, "magnetic_order": "ferromagnetic", "kind_of_order_is_decided_in_this_method": false, "net_moment_μB_per_formula_unit": 0.55, "dimensions_of_bonding": 2, "is_polar": true, "nearest_neighbours_Å": {"Mg–Rh": 2.61, "Sr–Mg": 3.3, "Ba–Rh": 3.39}, "neighbours": {"Ba": "3 Rh at 3.39 Å and 3 Mg at 3.43 Å", "Sr": "3 Mg at 3.30 Å and 3 Rh at 3.35 Å", "Mg": "3 Rh at 2.61 Å, 3 Sr at 3.30 Å and 3 Ba at 3.43 Å", "Rh": "3 Mg at 2.61 Å, 3 Sr at 3.35 Å and 3 Ba at 3.39 Å"}, "lowest_mixture_of_other_formulas": [{"formula": "Ba4Rh", "space_group": "P3_121", "share_of_atoms": 0.312, "formation_energy_eV_per_atom": -0.175, "structure_is_by_analogy": true}, {"formula": "Sr6Rh", "space_group": "Pnma", "share_of_atoms": 0.292, "formation_energy_eV_per_atom": -0.127, "structure_is_from": "Alexandria"}, {"formula": "Mg3Rh2", "space_group": "I4/mmm", "share_of_atoms": 0.208, "formation_energy_eV_per_atom": -0.417, "structure_is_by_analogy": true}, {"formula": "Mg2Rh", "space_group": "I4/mmm", "share_of_atoms": 0.188, "formation_energy_eV_per_atom": -0.4, "structure_is_from": "the Materials Project"}], "energy_above_that_mixture_meV_per_atom": 83}, "structure": {"cell": {"a": 4.525, "c": 24.581}, "sites": [["Ba", "3a", 0, 0, 0], ["Sr", "3a", 0, 0, 0.1726], ["Mg", "3a", 0, 0, 0.7571], ["Rh", "3a", 0, 0, 0.4209]], "relaxed_in": "r²SCAN+rVV10", "before_relaxation": {"source": "a calculated one from the Alexandria database", "space_group": "R3m", "cell": {"a": 4.579, "c": 24.689}, "sites": [["Ba", "3a", 0, 0, 0], ["Sr", "3a", 0, 0, 0.1714], ["Mg", "3a", 0, 0, 0.7566], ["Rh", "3a", 0, 0, 0.4217]]}}, "notes_on_the_results": {"notes": ["The strongest bonds, judged by their lengths, form layers, and the shortest contact between those is Ba–Sr at 4.74 Å.", "The formation energy is relative to bcc Ba, fcc Sr (ferromagnetic in r²SCAN+rVV10, unlike the real metal; the moments lower that metal by about 8 meV per Sr atom), hcp Mg and fcc Rh.", "The magnetic order is undecided, since no order with opposed spins was tried. DFT often gives a metal weak moments that the real one lacks, so this one's may not be real."]}, "run_times": {"relaxation_and_ground_state": ["The learned potential PET-MAD, first guess at the structure, which DFT may not use (4 atoms): 15 s on 4 vCPUs (AMD EPYC).", "r²SCAN+rVV10 single point, 4 runs (4 atoms): from 10 s (256 k-points, light settings) to 23 s (256 k-points, spin-polarised, light settings) on 4 vCPUs, summing to 70 s.", "r²SCAN+rVV10 relaxation, 3 runs (4 atoms): from 15 s (256 k-points, spin-polarised, 6 steps) to 33 s (1,728 k-points, spin-polarised, 4 steps) on 16 vCPUs (AMD EPYC), summing to 64 s.", "r²SCAN+rVV10 single point with band energies (4 atoms, 1,728 k-points, bands at 180 k-points, spin-polarised): 34 s on 16 vCPUs (AMD EPYC).", "Together these used 32 vCPU-minutes."]}}